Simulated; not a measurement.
{"formula": "Mg3GaAl", "space_group": "Immm", "property": "Bader charges", "method": {"name": "r²SCAN, with Bader's analysis of the density", "program": "our DFT code", "known_error": "In our tests on over 100 crystals, our DFT code's and VASP's mean charges of an element differed by 0.01 e in the median, and by about 0.3 e at most, in perchlorates, where our DFT code's match a calculation with all the electrons."}, "notes": ["Sites are numbered by element in the order of the structure's list, and are given only where an element's atoms differ by 0.05 e or more.", "A Bader charge is not an oxidation state: in a salt it's usually smaller, and in an alloy it also counts how the atoms share the space.", "Our own script averages the atoms' charges, and gives any maximum of the density on a bond between two like atoms of a non-metal or metalloid to those atoms.", "Electrons between the atoms, as in an electride, count as an atom's unless the density has a maximum there."], "caution": "The crystal's structure or ground state is in some doubt; see the notes after the results.", "structure": {"cell": {"a": 5.523, "b": 8.356, "c": 8.76}, "sites": [["Mg", "4e", 0.2528, 0, 0], ["Mg", "8l", 0, 0.3198, 0.1785], ["Ga", "4i", 0, 0, 0.2695], ["Al", "4h", 0, 0.1891, 0.5]], "relaxed_in": "r²SCAN", "starting_structure": "a calculated one from the Alexandria database"}, "values": {"mean_charges_e": {"Mg": 1.28, "Ga": -2.8, "Al": -1.03}, "charges_of_unlike_sites_e": {"Mg1": 1.42, "Mg2": 1.2}, "mean_basin_volumes_Å3": {"Mg": 9.8, "Ga": 39.9, "Al": 31.8}}, "ground_state": {"method": "r²SCAN", "program": "our DFT code", "energy_above_hull_meV_per_atom": 69, "magnetic_order": "none"}, "notes_on_the_results": {"notes": ["The remaining notes are on the crystal's structure and ground state.", "The crystal's relaxation moved far from the starting structure.", "The crystal's relaxation began in space group P-1 with 10 atoms in the primitive cell, and ended within 0.03 Å of the higher symmetry of space group Immm."]}, "run_times": {"this_property": ["Our DFT code, r²SCAN single point with Bader charges (10 atoms, 504 k-points): 25 s on 16 vCPUs (Intel Xeon)."]}}